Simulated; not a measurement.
{"formula": "Cs3Ca2PaTe6", "space_group": "C2/m", "property": "relaxed structure and formation energy", "method": {"name": "r²SCAN+rVV10", "program": "dft", "known_error": "On compounds of Pa to Cm in our tests, with or without rVV10, it missed over 50 measured formation enthalpies by 0.07 to 0.08 eV per atom and 147 volumes by 2.2% on average. Its competing phases and elements may have used any of our builds. Put on one zero, their energies agreed within 0.13 meV per atom in nine of ten, but about one magnetic run in fifty ended in another state."}, "notes": ["A learned potential took the relaxation's first steps, and DFT finished it. No distortion of lower symmetry was looked for, except any that an order of spins or orbitals brings, so the crystal may be unstable against one.", "The values with spin–orbit coupling rest on a further run, with no atom moved. All the others leave it out. With Pa to Cm we haven't tested the coupling's effect on the formation energy against measurement, and it can differ much between functionals and between programs.", "The hull is built from a list of measured and predicted phases of these elements, in the same method. Most of those were relaxed by a learned potential and then loosely by DFT, which in a few left the potential's cell as it was.", "In our tests the cohesive energies of Th to Cm missed by up to 1 eV per atom.", "A label such as Cs1 counts that element's sites, in the structure's order.", "The formation energy is relative to bcc Cs, fcc Ca, tetragonal Pa and trigonal Te.", "Our list of phases has no other structure of this formula, so none was compared.", "Few compounds of Pa have been made, so a missing competing phase is likelier than usual.", "Protactinium has no stable isotope, so this crystal is radioactive.", "The gap in r²SCAN+rVV10 is typically 20 to 30% too narrow, by our tests.", "With spin–orbit coupling a gap in r²SCAN+rVV10 is usually too narrow, so it needn't be nearer the real one than the gap without."], "structure": {"cell": {"a": 7.929, "b": 13.712, "c": 9.206, "beta": 106.54}, "sites": [["Cs", "2a", 0, 0, 0], ["Cs", "4g", 0, 0.3256, 0], ["Ca", "4h", 0, 0.1656, 0.5], ["Pa", "2d", 0, 0.5, 0.5], ["Te", "4i", 0.2499, 0, 0.6952], ["Te", "8j", 0.2217, 0.3417, 0.691]], "relaxed_in": "r²SCAN+rVV10", "before_relaxation": {"source": "a calculated one from the Alexandria database", "space_group": "C2/m", "cell": {"a": 8.049, "b": 13.928, "c": 9.27, "beta": 106.74}, "sites": [["Cs", "2a", 0, 0, 0], ["Cs", "4g", 0, 0.3271, 0], ["Ca", "4h", 0, 0.1657, 0.5], ["Pa", "2d", 0, 0.5, 0.5], ["Te", "4i", 0.2502, 0, 0.6922], ["Te", "8j", 0.2206, 0.3424, 0.6893]]}}, "values": {"formation_energy_eV_per_atom": -1.498, "energy_above_hull_meV_per_atom": 0, "cohesive_energy_eV_per_atom": 3.89, "band_gap_eV": 1.52, "gap_is_direct": false, "least_direct_gap_eV": 1.54, "density_g_per_cm3": 5.11, "volume_Å3_per_atom": 39.98, "magnetic_order": "none", "formation_energy_with_spin_orbit_eV_per_atom": -1.504, "band_gap_with_spin_orbit_eV": 1.24, "least_direct_gap_with_spin_orbit_eV": 1.24, "dimensions_of_bonding": 3, "is_polar": false, "nearest_neighbours_Å": {"Pa–Te": 3.02, "Ca–Te": 3.19, "Cs–Te": 3.75}, "neighbours": {"Cs1": "6 Te (4 at 3.75 and 2 at 3.87 Å)", "Cs2": "6 Te (2 at 3.75, 2 at 3.79 and 2 at 3.83 Å)", "Ca": "6 Te (2 at 3.19, 2 at 3.20 and 2 at 3.21 Å) [CaTe₆ octahedron, angles 82 to 95°]", "Pa": "6 Te (4 at 3.02 and 2 at 3.03 Å) [PaTe₆ octahedron]", "Te1": "1 Pa at 3.03 Å, 2 Ca at 3.21 Å and 3 Cs (2 at 3.79 and 1 at 3.87 Å)", "Te2": "1 Pa at 3.02 Å, 2 Ca at 3.19 and 3.20 Å and 3 Cs (2 at 3.75 and 1 at 3.83 Å)"}, "lowest_mixture_of_other_formulas": [{"formula": "Cs2PaTe3", "space_group": "P2_1/c", "share_of_atoms": 0.5, "formation_energy_eV_per_atom": -1.298, "structure_is_by_analogy": true}, {"formula": "CaTe", "space_group": "Fm-3m", "share_of_atoms": 0.333, "formation_energy_eV_per_atom": -1.927, "structure_is_from": "the Materials Project"}, {"formula": "Cs2Te2", "space_group": "Pbam", "share_of_atoms": 0.167, "formation_energy_eV_per_atom": -1.103, "structure_is_from": "the Materials Project"}], "energy_above_that_mixture_meV_per_atom": -23}, "notes_on_the_results": {"notes": ["Through its 6 Te, Ca shares edges with 3 Ca and 3 Pa. Through its 6 Te, Pa shares edges with 6 Ca. That count leaves out Cs.", "The relaxed crystal is itself among the listed phases, one from Alexandria.", "No moments survive from a start with parallel spins.", "The band gap is indirect, from Γ to the zone-boundary point k = (0, 1, 0.5). The least direct gap lies at a point near k = (0.11, 1, 0.39). Here k is in the reciprocal axes of the conventional cell."]}, "run_times": {"relaxation_and_ground_state": ["The learned potential PET-MAD, first guess at the structure, which DFT may not use (12 atoms): 15 s on 4 vCPUs (AMD EPYC).", "r²SCAN+rVV10 single point, 2 runs (12 atoms): 13 s (16 k-points) and 24 s (3×3×3 k-mesh, spin-polarised) on 4 vCPUs.", "r²SCAN+rVV10 relaxation, 2 runs (12 atoms): 11 s (3×3×3 k-mesh, 7 steps) and 27 s (100 k-points, 2 steps) on 16 vCPUs.", "r²SCAN+rVV10 single point with band energies, 2 runs (12 atoms, 3×3×3 k-mesh): 8 s (bands at 31 k-points) and 14 s (bands at 65 k-points) on 16 vCPUs.", "r²SCAN+rVV10+SOC single point with band energies, 2 runs (12 atoms, 16 k-points): 14 s (bands at 11 k-points) and 22 s (with a search for the band edges over many further k-points) on 16 vCPUs.", "Together these used 29 vCPU-minutes."]}}